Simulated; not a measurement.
{"formula": "Y5Co2Ga", "space_group": "I4/mcm", "property": "altermagnetism and spin splitting", "method": {"name": "r²SCAN", "program": "dft", "known_error": "Its classing of a given order agreed with a second analysis for all 137 antiferromagnets in our tests, so it is as sure as the calculated order and structure."}, "notes": ["The remaining notes are on the crystal's structure and ground state.", "r²SCAN puts the magnetic metals Cr, Fe and Co too low in energy beside many of their compounds, so one that has been made can seem unstable, most of all where that element is among its competing phases.", "r²SCAN can give a metal moments that are too large, or that the real one lacks, and can choose the wrong order."], "structure": {"cell": {"a": 7.406, "c": 14.093}, "sites": [["Y", "4c", 0, 0, 0], ["Y", "16l", 0.1723, 0.6723, 0.1392], ["Co", "8h", 0.3932, 0.8932, 0], ["Ga", "4a", 0, 0, 0.25]], "relaxed_in": "r²SCAN", "starting_structure": "a calculated one from the Alexandria database"}, "values": {"is_altermagnet": false, "largest_spin_moment_within_a_sphere_μB": 1.34, "best_other_order_less_best_altermagnet_meV_per_magnetic_atom": -54}, "ground_state": {"method": "r²SCAN", "program": "dft", "energy_above_hull_meV_per_atom": 35, "magnetic_order": "antiferromagnetic"}, "notes_on_the_results": {"notes": ["In the calculated order, spins are parallel out to 2.24 Å, and opposed in half of the Co–Co pairs at 4.27 Å and in all at 6.03 Å. The real crystal's pattern can be another.", "It isn't an altermagnet, since a translation takes one spin's atoms to the other's, which makes the two spins' bands the same at every k-point. Of the orders that were searched, the best altermagnet lies 54 meV per Co higher. That compares the best order of each sort on the structure and k-points of the search's rougher runs, and so leaves out what each gains by relaxing."]}}